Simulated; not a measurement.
{"formula": "BiAsO4", "space_group": "P2_1/c", "property": "point defect", "of": {"defect": "Mo on As's site"}, "method": {"name": "DD-RSH-CAM supercell at one k-point, with the atoms held where r²SCAN left them after a search in PBEsol, and corrected for its size", "program": "VASP 6.6.1, with our DFT code for the band gap and the permittivities, and pydefect 0.10.1 for the correction", "known_error": "Seventeen donors' levels were 0.19 eV from measured ones on average, but the six deeper than 0.1 eV were 0.4 off and the worst 1.7."}, "notes": ["Charges from +1 to −3 were calculated, in a supercell of 72 atoms whose images lie 9.9 Å apart. There, at one mean-value k-point, away from Γ, VASP relaxed 22 defect structures with PBEsol, and then, with r²SCAN, the best at each charge that the defect held. A relaxation stops, often at its first step in the second functional, once it is predicted to gain under 4 meV more in the first or 8 meV in the second, and that gain is counted. One that runs out of steps may have up to 50 meV left. The size correction (after Kumagai and Oba) uses a static permittivity of 23 to 73 by axis.", "Only the nearest neighbours are listed, so longer bonds may be left out.", "The remaining notes are on the crystal's structure and ground state.", "With spin–orbit coupling a gap in r²SCAN is usually too narrow, so it needn't be nearer the real one than the gap without."], "caution": "Some of these results are doubtful; see the notes after them.", "values": {"host_band_gap_eV": 5.82, "stable_charges": [1, -2, -3], "further_charges_may_be_stable": true, "transition_levels": [{"charges": "+1/-2", "above_valence_band_eV": 4.13, "below_conduction_band_eV": 1.69}, {"charges": "-2/-3", "above_valence_band_eV": 5.7, "below_conduction_band_eV": 0.12}]}, "structure": {"cell": {"a": 6.744, "b": 7.206, "c": 8.301, "beta": 126.66}, "sites": [["Bi", "4e", 0.1971, 0.1323, 0.2824], ["As", "4e", 0.3137, 0.6636, 0.202], ["O", "4e", 0.1347, 0.6433, 0.6124], ["O", "4e", 0.1629, 0.5035, 0.2372], ["O", "4e", 0.3599, 0.6018, 0.0267], ["O", "4e", 0.3878, 0.2076, 0.1084]], "relaxed_in": "r²SCAN", "starting_structure": "a measured one from the Crystallography Open Database"}, "ground_state": {"method": "r²SCAN", "program": "our DFT code", "energy_above_hull_meV_per_atom": 0, "magnetic_order": "none"}, "notes_on_the_results": {"notes": ["VASP then ran DD-RSH-CAM on six of the defect's structures and on the perfect cell, with the atoms held. Those are the states that were stable in r²SCAN or might become so, with any other spin that lay lowest in PBEsol but that neither of the two could hold, and the hybrid hasn't tested any other charge. The valence-band top is the perfect cell's highest level, moved by r²SCAN's step from its k-point to the true top, and the gap of 5.8 eV is DD-RSH-CAM's by our DFT code. These values leave out spin–orbit coupling, which narrows the ground state's gap by 0.48 eV. DD-RSH-CAM's share of exact exchange falls from 100% at short range to 22% at long range, which is the inverse of the crystal's electronic permittivity, and is half way between at 0.4 Å.", "As the Fermi level rises through the gap, the defect's charge goes from +1 to −2, then −3. (+1/−2) lies 4.13 eV above the valence-band top and 1.69 eV below the conduction-band bottom. It takes more than one electron at once, but there the charge 0 lies 0.04 eV higher and −1 lies 0.03 eV higher, so near that a negative U isn't shown. (−2/−3) lies 5.70 eV above the valence-band top and 0.12 eV below the conduction-band bottom.", "Counting from the valence-band top, the study from r²SCAN's energies, in HSE06's gap of 4.8 eV, has (+1/−1) at 3.21 eV; (−1/−2) at 3.84 eV; (−2/−3) at 3.92 eV. That puts (+1/−1) 1.60 eV, (−1/−2) 0.98 eV and (−2/−3) 0.90 eV below HSE06's conduction-band bottom.", "At a charge of +1, it has 4 O at 1.76 to 1.79 Å, where As had 4 O at 1.67 to 1.72 Å. At a charge of −2, with one unpaired electron and 81% of the atoms' spin on one Mo, it has 5 O at 1.78 to 2.01 Å, where As had 4 O at 1.67 to 1.72 Å, and one O atom has moved 1.2 Å towards the defect's site. At a charge of −3, it has 6 O at 1.77 to 2.10 Å, where As had 4 O at 1.67 to 1.72 Å, and 2 O atoms have moved 1.0 to 1.3 Å towards the defect's site.", "At a charge of −1, DD-RSH-CAM leaves a force of 1.9 eV/Å, net of any in the perfect cell, on an atom of a localised state that misses being stable by 0.03 eV, so that state might gain up to some tenths of an eV by relaxing.", "Where Mo has a partly filled d or f shell, its levels are less sure, since its structures and spins come from semilocal functionals, and a hybrid too can misplace such a shell. That near the conduction-band bottom, and at so high a charge, (−2/−3) may not lie in the gap at all, given the error of the correction for the cell's size.", "In the study in r²SCAN, the last electron at a charge of −3 is bound hardly more deeply, if at all, than one that traps itself in the perfect crystal, which gains 0.97 eV with its self-interaction avoided. So it may belong or pass to the host, and that charge may not be stable. In our tests on nine oxides of Zn, Cd or main-group metals, DD-RSH-CAM's gap was always wider than the measured one, by 0.7 eV on average. So this gap may be too wide, and levels may lie nearer one edge or both than is given.", "Another form of this crystal is 1 meV per atom lower, so this one may be unstable to a distortion that this supercell can't hold.", "The remaining notes are on the crystal's structure and ground state.", "Without spin–orbit coupling, a wide gap in r²SCAN of an oxide of Bi is typically within about 10% of the measured edge of absorption."]}, "run_times": {"this_property": ["Our DFT code, r²SCAN DFPT permittivity and Born charges with their ground state (24 atoms, 36 k-points, further k-points of its own for the field's response): 29 s on 16 vCPUs (AMD EPYC).", "Our DFT code, RPA@r²SCAN dielectric matrix at one q-point with its ground state (24 atoms, 2 k-points, 1,350 empty bands, 150 eV screening cutoff): 41 s on 16 vCPUs (AMD EPYC).", "Our DFT code, DD-RSH-CAM single point (24 atoms, 20 k-points): 73 s on 16 vCPUs (AMD EPYC).", "Our DFT code, DD-RSH-CAM's screened stand-in single point with band energies (24 atoms, 20 k-points, bands at 5 k-points): 2.1 min on 16 vCPUs (AMD EPYC).", "Our DFT code, r²SCAN single point (24 atoms, 36 k-points): 14 s on 4 vCPUs (AMD EPYC).", "Our DFT code, HSE06 single point with band energies (24 atoms, 20 k-points, bands at 5 k-points): 2.2 min on 16 vCPUs (AMD EPYC).", "Our DFT code, r²SCAN single point with band energies (24 atoms, 60 k-points, bands at 4 k-points): 23 s on 4 vCPUs (AMD EPYC).", "Our DFT code, r²SCAN DFPT Γ-point phonons, permittivity and Born charges with their ground state (24 atoms, 36 k-points, further k-points of its own for the field's response): 76 s on 16 vCPUs (AMD EPYC).", "pydefect, finite-size charge corrections, 36 runs: 2 to 5 s each on 4 vCPUs, summing to 92 s.", "Its runs, timed or not, include those on the perfect crystal, and the semilocal search for the defect's structures."]}}